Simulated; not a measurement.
{"formula": "Rb2SiAs2", "space_group": "Ibam", "property": "band gap", "method": {"name": "HSE06, without phonons or spin–orbit coupling, but for the values that name the coupling", "program": "dft", "known_error": "In our tests on 150 semiconductors to which it gave 1 to 4 eV, HSE06 missed the measured gap by 0.3 eV on average, and was up to about 1 eV too narrow in ionic ones."}, "notes": ["HSE06's band edges were sought on its k-mesh, at points where the ground state's bands lie at or near their edges, and where its own levels pointed to a narrower gap. So a place that symmetry doesn't fix is usually taken from those bands, and is only rough.", "Coordinates of k are in the reciprocal axes of the conventional cell."], "structure": {"cell": {"a": 7.221, "b": 13.758, "c": 6.374}, "sites": [["Rb", "8j", 0.1618, 0.3549, 0], ["Si", "4a", 0, 0, 0.25], ["As", "8j", 0.162, 0.0966, 0]], "relaxed_in": "r²SCAN+rVV10", "starting_structure": "a calculated one from the Materials Project"}, "values": {"band_gap_eV": 1.71, "gap_type": "indirect", "valence_top_at": "zone-boundary point k = (0, 1, 0)", "conduction_bottom_at": "near k = (0, 0, 0.56)", "least_direct_gap_eV": 2.18, "least_direct_gap_at": "Γ", "band_gap_with_spin_orbit_eV": 1.71}, "ground_state": {"method": "r²SCAN+rVV10", "program": "dft", "energy_above_hull_meV_per_atom": 0, "band_gap_eV": 1.31, "magnetic_order": "none"}, "notes_on_the_results": {"notes": ["Spin–orbit coupling doesn't change the gap in r²SCAN on this structure, and so is taken not to change HSE06's."]}, "run_times": {"this_property": ["HSE06 single point with band energies (10 atoms, 48 k-points, bands at 3 k-points): 26 s on 16 vCPUs (AMD EPYC).", "r²SCAN single point, 2 runs (10 atoms): 8 s (32 k-points) and 8 s (135 k-points) on 4 vCPUs (AMD EPYC).", "r²SCAN single point with band energies, 2 runs (10 atoms, 32 k-points): 6 s (bands at 16 k-points) and 12 s (bands at 61 k-points) on 4 vCPUs (AMD EPYC).", "r²SCAN+SOC single point with band energies (10 atoms, 32 k-points, with a search for the band edges over many further k-points): 12 s on 16 vCPUs (AMD EPYC).", "Together these used 12 vCPU-minutes.", "Of these, the runs added for a study of the band edges with spin–orbit coupling (methods run: r²SCAN, r²SCAN+SOC) used 5.5 vCPU-minutes.", "A calculation may also rest on runs that weren't added for it."]}}